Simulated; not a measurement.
{"formula": "Sr2IrO4", "space_group": "I4/mmm", "property": "surface energy and work function", "of": {"face": "(0 0 1)", "termination": "O, with Sr at 0.21 Å beneath it as cut"}, "method": {"name": "r²SCAN on a slab", "program": "dft", "known_error": "In our r²SCAN tests on four faces of Fe and Ni, work functions were 0.25 to 1.0 eV too low, and Fe's mean surface energy matched measurement; other magnets' are untested."}, "notes": ["The slab was started in the crystal's magnetic order, and no other was tried at the face.", "The surface stress is rough: in our test on one face of a metal, it went from 0.8 to 1.9 N/m with the mesh and the thickness.", "The moments are sizes, for each element's outermost atoms, however deep those lie. Each is within a sphere whose radius is about 0.4 of its atom's shortest bond, so a change in that bond at the face changes the value by that alone.", "The cut breaks 13.1 Sr–O (2.42 Å) bonds per nm², for the two new faces together.", "The slab is bare and stoichiometric. A learned potential (PET-OMat) chose its cut and starting positions, from which r²SCAN relaxed it. A reconstruction may have been missed, and no other thickness was tried.", "The values leave out spin–orbit coupling.", "The remaining notes are on the crystal's structure and ground state.", "A real form can lie above another if it is made at high pressure or temperature. DFT can also misrank two forms, as r²SCAN puts rutile above anatase, and hcp Co above bcc.", "Without a U, r²SCAN can turn an insulating oxide or halide with moments into a metal.", "The magnetic orders were compared without spin–orbit coupling, which is strong on Ir, and can change which is lowest.", "r²SCAN can give a metal moments that are too large, or that the real one lacks, and can choose the wrong order."], "caution": "The crystal's structure or ground state is in some doubt; see the notes after the results.", "values": {"surface_energy_J_per_m2": 0.8, "work_function_eV": 2.55, "tensile_surface_stress_averaged_over_directions_N_per_m": 1.7, "outer_atoms_move_out_from_slab_middle_A": {"O": 0.0}, "moment_within_spheres_of_topmost_atoms_μB": {"Ir": 0.41}, "their_moment_within_spheres_in_the_crystal_μB": {"Ir": 0.42}}, "structure": {"cell": {"a": 3.911, "c": 12.667}, "sites": [["Sr", "4e", 0, 0, 0.3538], ["Ir", "2a", 0, 0, 0], ["O", "4c", 0, 0.5, 0], ["O", "4e", 0, 0, 0.1626]], "relaxed_in": "r²SCAN", "starting_structure": "a calculated one from the Materials Project", "slab": {"atoms": 14, "thickness_A": 12.7, "surface_cell": {"a": 3.91, "b": 3.91, "gamma": 90.0}}}, "ground_state": {"method": "r²SCAN", "program": "dft", "energy_above_hull_meV_per_atom": 26, "magnetic_order": "ferromagnetic", "kind_of_order_is_decided_in_this_method": false}, "notes_on_the_results": {"notes": ["The remaining notes are on the crystal's structure and ground state.", "Another structure of this formula, a measured one (COD 1521812) in space group I4_1/acd, lies 19 meV per atom below the crystal.", "The magnetic order is undecided, since the lowest states are too close to rank with confidence.", "Spin–orbit coupling takes the ground state's density of states at the Fermi level from 0.30 to 0.36 per eV per atom.", "Spin–orbit coupling takes the ground state's largest spin moment from 0.42 to 0.14 μB."]}, "run_times": {"this_property": ["The learned potential PET-OMat, screening and relaxations of candidate slabs, 3 runs (at most 96 atoms): from 71 s (1 face) to 3.8 min (13 faces) on 16 vCPUs (Intel Xeon), summing to 6.2 min.", "r²SCAN relaxation in a fixed cell, 6 runs (spin-polarised, cell with vacuum): from 64 s (14 atoms, 100 k-points, 4 steps) to 36 min (42 atoms, 30 k-points, 17 steps) on 16 vCPUs, summing to 1.8 h.", "r²SCAN single point, 10 runs (spin-polarised): from 21 s (14 atoms, 196 k-points, cell with vacuum) to 7.0 min (42 atoms, 56 k-points, cell with vacuum) on 16 vCPUs, summing to 29 min.", "r²SCAN single point (42 atoms, 56 k-points, spin-polarised, cell with vacuum): 17 min on 32 vCPUs (Intel Xeon).", "Together these used 47 vCPU-hours.", "These runs were for 6 cuts of its faces together."]}}